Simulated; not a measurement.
{"material": "amorphous Sm₀.₇Ba₀.₃O₁.₃₅ on GaN", "family": "amorphous insulators on GaN and silicon carbide", "design": {"channel": "GaN", "host": "Sm", "guest": "Ba", "share": 0.3, "nitrogen": 0}, "what": "one periodic stack of amorphous Sm₀.₇Ba₀.₃O₁.₃₅ and GaN(0001), with two interfaces", "formula": "Ba12Ga120Sm28H18N120O63", "method": "Quenched from the melt with the learned potential PET-MAD, and partly relaxed in r²SCAN (our DFT code) with the channel's inner planes held. The barriers use this stack's line-up, HSE06 edges for the channel, and dielectric-dependent PBE0 edges for the vibrating glass. The channel is two mirrored halves, whose backs are capped with hydrogen and face each other across a gap.", "check_against_measurements": {"summary": "Barriers for holes were compared with 18 photoemission values from three groups, mostly of simple oxides on GaN. A change of insulator within one group's values was 0.63 eV off, against 1.03 eV for predicting no change, but among the metal oxides alone it was hardly better than predicting no change. Barriers for electrons failed the same check (1.6 eV off, no better than no change), and oxynitrides, the interface's own dipole and the other properties are unchecked.", "properties": {"barrier for holes": {"bar": "missed, with an error in a change of 0.63 eV, where 0.5 was allowed and predicting no change gives 1.03", "least_change_taken_as_resolved": "0.65 eV"}}, "failed": {"barrier for electrons": "an error in a change of 1.63 eV, against a bar of 0.50 and 1.60 for predicting no change"}}, "known_limit": "Against 12 measured cases on GaN and SiC, ten of this method's conduction edges were within about 0.8 eV, as often high as low. MgO's was about 3 eV too low, and that of an oxide of Al and Ti 1.5 eV too high. So a change in the barrier for electrons between insulators was no better than predicting none. Where our DFT code holds a lanthanide's 4f shell in the core, it uses pslibrary's PAW files with an added f projector. That projector was set by agreement with VASP, so a repeat in VASP isn't wholly independent.", "caveats": ["The learned potential treated Sm as Y. DFT has Sm with its 4f shell in the core, so the edges leave out any 4f levels.", "By our own rule, a cell is partly crystallised if its cations' strongest Bragg peak is over half a perfect crystal's. Glassy ones have 0.15 to 0.4 of it, and some lie between.", "The hybrid's gaps of these glasses can miss those of real films by about 2 eV either way. Silica's is 9.9 eV against a measured 8.9 (Afanas'ev and Stesmans, 2000), and MgO's barriers on GaN are 2.3 eV for holes and 0.1 for electrons, against a measured 1.2 and 2.8 (Supardan and colleagues, 2019)."], "quench_ps": 13.8, "partly_crystallised": false, "strongest_bragg_peak_of_the_cations": 0.362, "barriers_ev": {"electrons": 1.1, "holes": 0.355}, "r2scan_gap_at_one_k_point_ev": 2.026, "largest_force_left_ev_angstrom": 0.278, "structure_from_learned_potential": {"lattice_angstrom": [[9.567, 5.524, 0.0], [-9.567, 5.524, 0.0], [0.0, 0.0, 48.784]], "sites_fractional": [["Ga", 0.9971, 0.5041, 0.5752], ["Ga", 0.1702, 0.8352, 0.568], ["Ga", 0.9978, 0.0016, 0.5645], ["Ga", 0.1717, 0.3441, 0.5762], ["Ga", 0.3327, 0.6675, 0.5789], ["Ga", 0.3303, 0.1713, 0.5759], ["Ga", 0.5043, 0.5062, 0.5768], ["Ga", 0.6642, 0.834, 0.5751], ["Ga", 0.5032, 0.9994, 0.5781], ["Ga", 0.6621, 0.3299, 0.5768], ["Ga", 0.8307, 0.6666, 0.5767], ["Ga", 0.8428, 0.1736, 0.5764], ["N", 0.1671, 0.6679, 0.5616], ["N", 0.3371, 0.0049, 0.5629], ["N", 0.165, 0.1712, 0.5615], ["N", 0.3382, 0.5066, 0.5625], ["N", 0.4961, 0.8331, 0.5628], ["N", 0.4976, 0.3346, 0.5626], ["N", 0.6696, 0.6711, 0.5617], ["N", 0.831, 0.0018, 0.5607], ["N", 0.6693, 0.1656, 0.5634], ["N", 0.8276, 0.4995, 0.5622], ["N", 0.001, 0.834, 0.5615], ["N", 0.0041, 0.3403, 0.5619], ["Ga", 0.1673, 0.664, 0.5214], ["Ga", 0.3369, 0.0029, 0.5217], ["Ga", 0.17, 0.171, 0.5209], ["Ga", 0.335, 0.5018, 0.5228], ["Ga", 0.4983, 0.8327, 0.5229], ["Ga", 0.501, 0.335, 0.5226], ["Ga", 0.6666, 0.6668, 0.5223], ["Ga", 0.8292, 0.0002, 0.5206], ["Ga", 0.667, 0.1668, 0.523], ["Ga", 0.832, 0.4991, 0.5225], ["Ga", 0.9984, 0.8302, 0.5201], ["Ga", 0.0005, 0.3339, 0.5223], ["N", 0.0, 0.5, 0.5088], ["N", 0.1667, 0.8333, 0.5088], ["N", 0.0, 0.0, 0.5088], ["N", 0.1667, 0.3333, 0.5088], ["N", 0.3333, 0.6667, 0.5088], ["N", 0.3333, 0.1667, 0.5088], ["N", 0.5, 0.5, 0.5088], ["N", 0.6667, 0.8333, 0.5088], ["N", 0.5, 0.0, 0.5088], ["N", 0.6667, 0.3333, 0.5088], ["N", 0.8333, 0.6667, 0.5088], ["N", 0.8333, 0.1667, 0.5088], ["Ga", 0.0, 0.5, 0.4687], ["Ga", 0.1667, 0.8333, 0.4687], ["Ga", 0.0, 0.0, 0.4687], ["Ga", 0.1667, 0.3333, 0.4687], ["Ga", 0.3333, 0.6667, 0.4687], ["Ga", 0.3333, 0.1667, 0.4687], ["Ga", 0.5, 0.5, 0.4687], ["Ga", 0.6667, 0.8333, 0.4687], ["Ga", 0.5, 0.0, 0.4687], ["Ga", 0.6667, 0.3333, 0.4687], ["Ga", 0.8333, 0.6667, 0.4687], ["Ga", 0.8333, 0.1667, 0.4687], ["N", 0.1667, 0.6667, 0.4555], ["N", 0.3333, 1.0, 0.4555], ["N", 0.1667, 0.1667, 0.4555], ["N", 0.3333, 0.5, 0.4555], ["N", 0.5, 0.8333, 0.4555], ["N", 0.5, 0.3333, 0.4555], ["N", 0.6667, 0.6667, 0.4555], ["N", 0.8333, 1.0, 0.4555], ["N", 0.6667, 0.1667, 0.4555], ["N", 0.8333, 0.5, 0.4555], ["N", 0.0, 0.8333, 0.4555], ["N", 1.0, 0.3333, 0.4555], ["Ga", 0.1667, 0.6667, 0.4154], ["Ga", 0.3333, 1.0, 0.4154], ["Ga", 0.1667, 0.1667, 0.4154], ["Ga", 0.3333, 0.5, 0.4154], ["Ga", 0.5, 0.8333, 0.4154], ["Ga", 0.5, 0.3333, 0.4154], ["Ga", 0.6667, 0.6667, 0.4154], ["Ga", 0.8333, 1.0, 0.4154], ["Ga", 0.6667, 0.1667, 0.4154], ["Ga", 0.8333, 0.5, 0.4154], ["Ga", 0.0, 0.8333, 0.4154], ["Ga", 1.0, 0.3333, 0.4154], ["N", 0.0, 0.5, 0.4023], ["N", 0.1667, 0.8333, 0.4023], ["N", 0.0, 0.0, 0.4023], ["N", 0.1667, 0.3333, 0.4023], ["N", 0.3333, 0.6667, 0.4023], ["N", 0.3333, 0.1667, 0.4023], ["N", 0.5, 0.5, 0.4023], ["N", 0.6667, 0.8333, 0.4023], ["N", 0.5, 0.0, 0.4023], ["N", 0.6667, 0.3333, 0.4023], ["N", 0.8333, 0.6667, 0.4023], ["N", 0.8333, 0.1667, 0.4023], ["Ga", 0.0, 0.5, 0.3622], ["Ga", 0.1667, 0.8333, 0.3622], ["Ga", 0.0, 0.0, 0.3622], ["Ga", 0.1667, 0.3333, 0.3622], ["Ga", 0.3333, 0.6667, 0.3622], ["Ga", 0.3333, 0.1667, 0.3622], ["Ga", 0.5, 0.5, 0.3622], ["Ga", 0.6667, 0.8333, 0.3622], ["Ga", 0.5, 0.0, 0.3622], ["Ga", 0.6667, 0.3333, 0.3622], ["Ga", 0.8333, 0.6667, 0.3622], ["Ga", 0.8333, 0.1667, 0.3622], ["N", 0.1667, 0.6667, 0.3491], ["N", 0.3333, 1.0, 0.3491], ["N", 0.1667, 0.1667, 0.3491], ["N", 0.3333, 0.5, 0.3491], ["N", 0.5, 0.8333, 0.3491], ["N", 0.5, 0.3333, 0.3491], ["N", 0.6667, 0.6667, 0.3491], ["N", 0.8333, 1.0, 0.3491], ["N", 0.6667, 0.1667, 0.3491], ["N", 0.8333, 0.5, 0.3491], ["N", 0.0, 0.8333, 0.3491], ["N", 1.0, 0.3333, 0.3491], ["H", 0.3333, 1.0, 0.3282], ["H", 0.1667, 0.1667, 0.3282], ["H", 0.3333, 0.5, 0.3282], ["H", 0.5, 0.8333, 0.3282], ["H", 0.6667, 0.6667, 0.3282], ["H", 0.6667, 0.1667, 0.3282], ["H", 0.8333, 0.5, 0.3282], ["H", 0.0, 0.8333, 0.3282], ["H", 1.0, 0.3333, 0.3282], ["Ga", 0.0047, 0.4992, 0.9968], ["Ga", 0.1746, 0.8361, 0.9987], ["Ga", 0.0027, 0.9986, 0.9991], ["Ga", 0.1669, 0.3306, 0.9992], ["Ga", 0.3367, 0.6659, 0.0098], ["Ga", 0.3367, 0.1652, 0.9995], ["Ga", 0.5032, 0.499, 0.9992], ["Ga", 0.6699, 0.8297, 0.0002], ["Ga", 0.5052, 0.0006, 0.0008], ["Ga", 0.6712, 0.3357, 0.9981], ["Ga", 0.8395, 0.6681, 0.0028], ["Ga", 0.8323, 0.1647, 0.9982], ["N", 0.1685, 0.6661, 0.013], ["N", 0.3375, 0.9999, 0.0133], ["N", 0.1694, 0.1657, 0.0127], ["N", 0.3352, 0.4967, 0.0132], ["N", 0.5047, 0.8329, 0.0145], ["N", 0.5034, 0.334, 0.0125], ["N", 0.6672, 0.6631, 0.0138], ["N", 0.8351, 0.9986, 0.0125], ["N", 0.6707, 0.1696, 0.0131], ["N", 0.8394, 0.4991, 0.0126], ["N", 0.0088, 0.8366, 0.0135], ["N", 0.001, 0.3321, 0.0119], ["Ga", 0.1633, 0.6664, 0.0538], ["Ga", 0.3335, 0.0, 0.053], ["Ga", 0.167, 0.1659, 0.0527], ["Ga", 0.3335, 0.4962, 0.0541], ["Ga", 0.5032, 0.8361, 0.0546], ["Ga", 0.5011, 0.3331, 0.0526], ["Ga", 0.6662, 0.666, 0.0534], ["Ga", 0.8344, 0.0007, 0.0527], ["Ga", 0.6681, 0.1681, 0.0528], ["Ga", 0.8338, 0.4988, 0.0527], ["Ga", 0.0017, 0.8349, 0.0532], ["Ga", 0.9996, 0.3331, 0.0522], ["N", 0.0, 0.5, 0.0664], ["N", 0.1667, 0.8333, 0.0664], ["N", 0.0, 0.0, 0.0664], ["N", 0.1667, 0.3333, 0.0664], ["N", 0.3333, 0.6667, 0.0664], ["N", 0.3333, 0.1667, 0.0664], ["N", 0.5, 0.5, 0.0664], ["N", 0.6667, 0.8333, 0.0664], ["N", 0.5, 0.0, 0.0664], ["N", 0.6667, 0.3333, 0.0664], ["N", 0.8333, 0.6667, 0.0664], ["N", 0.8333, 0.1667, 0.0664], ["Ga", 0.0, 0.5, 0.1065], ["Ga", 0.1667, 0.8333, 0.1065], ["Ga", 0.0, 0.0, 0.1065], ["Ga", 0.1667, 0.3333, 0.1065], ["Ga", 0.3333, 0.6667, 0.1065], ["Ga", 0.3333, 0.1667, 0.1065], ["Ga", 0.5, 0.5, 0.1065], ["Ga", 0.6667, 0.8333, 0.1065], ["Ga", 0.5, 0.0, 0.1065], ["Ga", 0.6667, 0.3333, 0.1065], ["Ga", 0.8333, 0.6667, 0.1065], ["Ga", 0.8333, 0.1667, 0.1065], ["N", 0.1667, 0.6667, 0.1196], ["N", 0.3333, 1.0, 0.1196], ["N", 0.1667, 0.1667, 0.1196], ["N", 0.3333, 0.5, 0.1196], ["N", 0.5, 0.8333, 0.1196], ["N", 0.5, 0.3333, 0.1196], ["N", 0.6667, 0.6667, 0.1196], ["N", 0.8333, 1.0, 0.1196], ["N", 0.6667, 0.1667, 0.1196], ["N", 0.8333, 0.5, 0.1196], ["N", 0.0, 0.8333, 0.1196], ["N", 1.0, 0.3333, 0.1196], ["Ga", 0.1667, 0.6667, 0.1597], ["Ga", 0.3333, 1.0, 0.1597], ["Ga", 0.1667, 0.1667, 0.1597], ["Ga", 0.3333, 0.5, 0.1597], ["Ga", 0.5, 0.8333, 0.1597], ["Ga", 0.5, 0.3333, 0.1597], ["Ga", 0.6667, 0.6667, 0.1597], ["Ga", 0.8333, 1.0, 0.1597], ["Ga", 0.6667, 0.1667, 0.1597], ["Ga", 0.8333, 0.5, 0.1597], ["Ga", 0.0, 0.8333, 0.1597], ["Ga", 1.0, 0.3333, 0.1597], ["N", 0.0, 0.5, 0.1728], ["N", 0.1667, 0.8333, 0.1728], ["N", 0.0, 0.0, 0.1728], ["N", 0.1667, 0.3333, 0.1728], ["N", 0.3333, 0.6667, 0.1728], ["N", 0.3333, 0.1667, 0.1728], ["N", 0.5, 0.5, 0.1728], ["N", 0.6667, 0.8333, 0.1728], ["N", 0.5, 0.0, 0.1728], ["N", 0.6667, 0.3333, 0.1728], ["N", 0.8333, 0.6667, 0.1728], ["N", 0.8333, 0.1667, 0.1728], ["Ga", 0.0, 0.5, 0.213], ["Ga", 0.1667, 0.8333, 0.213], ["Ga", 0.0, 0.0, 0.213], ["Ga", 0.1667, 0.3333, 0.213], ["Ga", 0.3333, 0.6667, 0.213], ["Ga", 0.3333, 0.1667, 0.213], ["Ga", 0.5, 0.5, 0.213], ["Ga", 0.6667, 0.8333, 0.213], ["Ga", 0.5, 0.0, 0.213], ["Ga", 0.6667, 0.3333, 0.213], ["Ga", 0.8333, 0.6667, 0.213], ["Ga", 0.8333, 0.1667, 0.213], ["N", 0.1667, 0.6667, 0.2261], ["N", 0.3333, 1.0, 0.2261], ["N", 0.1667, 0.1667, 0.2261], ["N", 0.3333, 0.5, 0.2261], ["N", 0.5, 0.8333, 0.2261], ["N", 0.5, 0.3333, 0.2261], ["N", 0.6667, 0.6667, 0.2261], ["N", 0.8333, 1.0, 0.2261], ["N", 0.6667, 0.1667, 0.2261], ["N", 0.8333, 0.5, 0.2261], ["N", 0.0, 0.8333, 0.2261], ["N", 1.0, 0.3333, 0.2261], ["H", 0.3333, 1.0, 0.247], ["H", 0.1667, 0.1667, 0.247], ["H", 0.3333, 0.5, 0.247], ["H", 0.5, 0.8333, 0.247], ["H", 0.6667, 0.6667, 0.247], ["H", 0.6667, 0.1667, 0.247], ["H", 0.8333, 0.5, 0.247], ["H", 0.0, 0.8333, 0.247], ["H", 1.0, 0.3333, 0.247], ["O", 0.3509, 0.1701, 0.9619], ["Sm", 0.0876, 0.441, 0.6406], ["O", 0.5518, 0.7011, 0.8128], ["O", 0.8713, 0.0859, 0.8479], ["O", 0.8446, 0.6832, 0.6135], ["O", 0.8366, 0.0768, 0.9057], ["Sm", 0.4702, 0.9868, 0.871], ["Sm", 0.4463, 0.1512, 0.6387], ["O", 0.5455, 0.9332, 0.6718], ["O", 0.5905, 0.8929, 0.8593], ["O", 0.3029, 0.6625, 0.6154], ["O", 0.754, 0.72, 0.8557], ["O", 0.7956, 0.919, 0.6628], ["O", 0.8816, 0.1679, 0.6126], ["O", 0.6014, 0.9671, 0.7812], ["Sm", 0.0035, 0.1639, 0.9375], ["O", 0.828, 0.1508, 0.9604], ["Sm", 0.2172, 0.0952, 0.8817], ["O", 0.9834, 0.4171, 0.8881], ["Ba", 0.7069, 0.2638, 0.7867], ["O", 0.4936, 0.5017, 0.9604], ["Ba", 0.6014, 0.4683, 0.7096], ["O", 0.5333, 0.374, 0.8122], ["O", 0.6926, 0.2446, 0.9069], ["O", 0.2347, 0.2461, 0.7906], ["O", 0.1533, 0.4035, 0.8297], ["Sm", 0.8554, 0.4289, 0.9304], ["Ba", 0.0898, 0.5195, 0.7901], ["O", 0.7306, 0.0418, 0.7202], ["O", 0.1728, 0.259, 0.9051], ["Sm", 0.8094, 0.4794, 0.6375], ["Sm", 0.6857, 0.9329, 0.8188], ["Ba", 0.7746, 0.6703, 0.8039], ["O", 0.5167, 0.9883, 0.9643], ["O", 0.4458, 0.2996, 0.668], ["Sm", 0.19, 0.4197, 0.8742], ["Sm", 0.3791, 0.4502, 0.8132], ["Ba", 0.0502, 0.0949, 0.6325], ["O", 0.6958, 0.78, 0.743], ["O", 0.18, 0.1464, 0.843], ["O", 0.3045, 0.977, 0.6647], ["Sm", 0.5075, 0.7413, 0.7652], ["Sm", 0.659, 0.9623, 0.9349], ["O", 0.1903, 0.3501, 0.6132], ["Sm", 0.2934, 0.5552, 0.7042], ["Sm", 0.6973, 0.7067, 0.6408], ["O", 0.409, 0.4593, 0.8598], ["Ba", 0.6103, 0.3945, 0.863], ["O", 0.9188, 0.5615, 0.8202], ["O", 0.6584, 0.7756, 0.9073], ["O", 0.0281, 0.5115, 0.9595], ["O", 0.3383, 0.3867, 0.7211], ["Sm", 0.8464, 0.0189, 0.755], ["O", 0.2965, 0.1569, 0.6126], ["O", 0.6495, 0.8053, 0.963], ["Ba", 0.5002, 0.0327, 0.7181], ["O", 0.0456, 0.1162, 0.7352], ["Sm", 0.8416, 0.9154, 0.8786], ["O", 0.1187, 0.4643, 0.7336], ["O", 0.1775, 0.3275, 0.9616], ["Sm", 0.6442, 0.8388, 0.6989], ["Sm", 0.8121, 0.2143, 0.8745], ["O", 0.4155, 0.2229, 0.9046], ["O", 0.9443, 0.2417, 0.7796], ["O", 0.2044, 0.612, 0.6703], ["O", 0.2655, 0.9438, 0.8597], ["Sm", 0.1829, 0.3243, 0.7532], ["O", 0.6568, 0.2852, 0.738], ["Ba", 0.2121, 0.147, 0.6968], ["O", 0.6415, 0.309, 0.6142], ["O", 0.33, 0.5377, 0.7767], ["O", 0.5295, 0.5306, 0.6137], ["O", 0.4975, 0.9944, 0.6163], ["O", 0.5, 0.6211, 0.6735], ["Sm", 0.344, 0.8097, 0.6498], ["O", 0.0242, 0.9318, 0.9001], ["Sm", 0.0364, 0.1717, 0.8153], ["Sm", 0.6807, 0.6507, 0.9395], ["O", 0.8467, 0.6897, 0.9659], ["O", 0.8777, 0.3529, 0.6604], ["O", 0.675, 0.3391, 0.9601], ["O", 0.7506, 0.581, 0.668], ["O", 0.322, 0.6284, 0.8892], ["Sm", 0.3415, 0.3223, 0.937], ["O", 0.168, 0.3162, 0.6673], ["O", 0.005, 0.9969, 0.9607], ["O", 0.8575, 0.6158, 0.9144], ["O", 0.4735, 0.9491, 0.9133], ["Sm", 0.5116, 0.148, 0.9367], ["O", 0.9903, 0.5174, 0.6118], ["O", 0.1853, 0.8311, 0.961], ["O", 0.6256, 0.171, 0.8471], ["Ba", 0.334, 0.1104, 0.8107], ["Sm", 0.0165, 0.8252, 0.9396], ["Sm", 0.5258, 0.6802, 0.8693], ["O", 0.4367, 0.7599, 0.7241], ["Ba", 0.8852, 0.3111, 0.7103], ["O", 0.6781, 0.8572, 0.6118], ["Sm", 0.7022, 0.0249, 0.638], ["Ba", 0.297, 0.698, 0.9389], ["O", 0.8728, 0.9521, 0.7978], ["Sm", 0.3781, 0.427, 0.6459], ["Ba", 0.0145, 0.6731, 0.8652]]}, "structure_after_r2scan": {"lattice_angstrom": [[9.567, 5.524, 0.0], [-9.567, 5.524, 0.0], [0.0, 0.0, 48.784]], "sites_fractional": [["Ga", 0.996, 0.5017, 0.5758], ["Ga", 0.1704, 0.8344, 0.5683], ["Ga", 0.9984, 0.0011, 0.5629], ["Ga", 0.1705, 0.3411, 0.5755], ["Ga", 0.3336, 0.6663, 0.5775], ["Ga", 0.3307, 0.171, 0.5761], ["Ga", 0.5011, 0.5029, 0.5772], ["Ga", 0.6654, 0.835, 0.5755], ["Ga", 0.5018, 0.9968, 0.5778], ["Ga", 0.659, 0.3269, 0.576], ["Ga", 0.8287, 0.665, 0.5771], ["Ga", 0.8424, 0.1711, 0.576], ["N", 0.165, 0.6658, 0.5617], ["N", 0.3366, 0.0043, 0.5626], ["N", 0.1661, 0.1701, 0.5606], ["N", 0.3372, 0.5042, 0.562], ["N", 0.4978, 0.8328, 0.5622], ["N", 0.4963, 0.334, 0.5622], ["N", 0.6676, 0.6694, 0.5622], ["N", 0.8315, 0.0012, 0.5601], ["N", 0.6689, 0.1639, 0.5632], ["N", 0.827, 0.4986, 0.5625], ["N", 0.0, 0.8318, 0.5616], ["N", 0.0032, 0.3393, 0.5617], ["Ga", 0.1668, 0.6635, 0.5217], ["Ga", 0.3369, 0.0029, 0.5219], ["Ga", 0.171, 0.1717, 0.5207], ["Ga", 0.335, 0.5015, 0.5227], ["Ga", 0.4989, 0.8329, 0.5228], ["Ga", 0.5006, 0.335, 0.5226], ["Ga", 0.6658, 0.6663, 0.5227], ["Ga", 0.8283, 0.0001, 0.5205], ["Ga", 0.6669, 0.1664, 0.523], ["Ga", 0.8318, 0.499, 0.5228], ["Ga", 0.9983, 0.829, 0.5201], ["Ga", 0.0004, 0.3342, 0.5223], ["N", 0.0, 0.5, 0.5088], ["N", 0.1667, 0.8333, 0.5088], ["N", 0.0, 0.0, 0.5088], ["N", 0.1667, 0.3333, 0.5088], ["N", 0.3333, 0.6667, 0.5088], ["N", 0.3333, 0.1667, 0.5088], ["N", 0.5, 0.5, 0.5088], ["N", 0.6667, 0.8333, 0.5088], ["N", 0.5, 0.0, 0.5088], ["N", 0.6667, 0.3333, 0.5088], ["N", 0.8333, 0.6667, 0.5088], ["N", 0.8333, 0.1667, 0.5088], ["Ga", 0.0, 0.5, 0.4687], ["Ga", 0.1667, 0.8333, 0.4687], ["Ga", 0.0, 0.0, 0.4687], ["Ga", 0.1667, 0.3333, 0.4687], ["Ga", 0.3333, 0.6667, 0.4687], ["Ga", 0.3333, 0.1667, 0.4687], ["Ga", 0.5, 0.5, 0.4687], ["Ga", 0.6667, 0.8333, 0.4687], ["Ga", 0.5, 0.0, 0.4687], ["Ga", 0.6667, 0.3333, 0.4687], ["Ga", 0.8333, 0.6667, 0.4687], ["Ga", 0.8333, 0.1667, 0.4687], ["N", 0.1667, 0.6667, 0.4555], ["N", 0.3333, 1.0, 0.4555], ["N", 0.1667, 0.1667, 0.4555], ["N", 0.3333, 0.5, 0.4555], ["N", 0.5, 0.8333, 0.4555], ["N", 0.5, 0.3333, 0.4555], ["N", 0.6667, 0.6667, 0.4555], ["N", 0.8333, 1.0, 0.4555], ["N", 0.6667, 0.1667, 0.4555], ["N", 0.8333, 0.5, 0.4555], ["N", 0.0, 0.8333, 0.4555], ["N", 1.0, 0.3333, 0.4555], ["Ga", 0.1667, 0.6667, 0.4154], ["Ga", 0.3333, 1.0, 0.4154], ["Ga", 0.1667, 0.1667, 0.4154], ["Ga", 0.3333, 0.5, 0.4154], ["Ga", 0.5, 0.8333, 0.4154], ["Ga", 0.5, 0.3333, 0.4154], ["Ga", 0.6667, 0.6667, 0.4154], ["Ga", 0.8333, 1.0, 0.4154], ["Ga", 0.6667, 0.1667, 0.4154], ["Ga", 0.8333, 0.5, 0.4154], ["Ga", 0.0, 0.8333, 0.4154], ["Ga", 1.0, 0.3333, 0.4154], ["N", 0.0, 0.5, 0.4023], ["N", 0.1667, 0.8333, 0.4023], ["N", 0.0, 0.0, 0.4023], ["N", 0.1667, 0.3333, 0.4023], ["N", 0.3333, 0.6667, 0.4023], ["N", 0.3333, 0.1667, 0.4023], ["N", 0.5, 0.5, 0.4023], ["N", 0.6667, 0.8333, 0.4023], ["N", 0.5, 0.0, 0.4023], ["N", 0.6667, 0.3333, 0.4023], ["N", 0.8333, 0.6667, 0.4023], ["N", 0.8333, 0.1667, 0.4023], ["Ga", 0.0, 0.5, 0.3622], ["Ga", 0.1667, 0.8333, 0.3622], ["Ga", 0.0, 0.0, 0.3622], ["Ga", 0.1667, 0.3333, 0.3622], ["Ga", 0.3333, 0.6667, 0.3622], ["Ga", 0.3333, 0.1667, 0.3622], ["Ga", 0.5, 0.5, 0.3622], ["Ga", 0.6667, 0.8333, 0.3622], ["Ga", 0.5, 0.0, 0.3622], ["Ga", 0.6667, 0.3333, 0.3622], ["Ga", 0.8333, 0.6667, 0.3622], ["Ga", 0.8333, 0.1667, 0.3622], ["N", 0.1667, 0.6667, 0.3491], ["N", 0.3333, 1.0, 0.3491], ["N", 0.1667, 0.1667, 0.3491], ["N", 0.3333, 0.5, 0.3491], ["N", 0.5, 0.8333, 0.3491], ["N", 0.5, 0.3333, 0.3491], ["N", 0.6667, 0.6667, 0.3491], ["N", 0.8333, 1.0, 0.3491], ["N", 0.6667, 0.1667, 0.3491], ["N", 0.8333, 0.5, 0.3491], ["N", 0.0, 0.8333, 0.3491], ["N", 1.0, 0.3333, 0.3491], ["H", 0.3333, 1.0, 0.3282], ["H", 0.1667, 0.1667, 0.3282], ["H", 0.3333, 0.5, 0.3282], ["H", 0.5, 0.8333, 0.3282], ["H", 0.6667, 0.6667, 0.3282], ["H", 0.6667, 0.1667, 0.3282], ["H", 0.8333, 0.5, 0.3282], ["H", 0.0, 0.8333, 0.3282], ["H", 1.0, 0.3333, 0.3282], ["Ga", 0.0001, 0.4999, 0.9972], ["Ga", 0.1779, 0.8382, 0.999], ["Ga", 0.0011, 0.9969, 0.9996], ["Ga", 0.1672, 0.3342, 0.999], ["Ga", 0.3368, 0.6674, 0.0094], ["Ga", 0.3311, 0.1662, 0.0011], ["Ga", 0.5008, 0.5001, 0.0001], ["Ga", 0.6718, 0.8318, 0.9989], ["Ga", 0.5071, 0.9971, 0.0024], ["Ga", 0.6618, 0.3305, 0.9983], ["Ga", 0.8372, 0.6656, 0.0024], ["Ga", 0.8314, 0.1698, 0.9984], ["N", 0.1677, 0.6667, 0.013], ["N", 0.3399, 0.0025, 0.0137], ["N", 0.1647, 0.1669, 0.0133], ["N", 0.3337, 0.498, 0.0137], ["N", 0.5067, 0.8303, 0.0151], ["N", 0.4987, 0.3338, 0.0133], ["N", 0.6678, 0.6648, 0.0136], ["N", 0.8352, 0.002, 0.0121], ["N", 0.6688, 0.1692, 0.0136], ["N", 0.833, 0.4947, 0.0127], ["N", 0.0082, 0.8348, 0.0133], ["N", 0.0018, 0.3355, 0.0122], ["Ga", 0.1634, 0.6663, 0.0537], ["Ga", 0.3338, 0.0005, 0.0533], ["Ga", 0.1658, 0.1664, 0.053], ["Ga", 0.3332, 0.4968, 0.0541], ["Ga", 0.5034, 0.8352, 0.0548], ["Ga", 0.5007, 0.3333, 0.053], ["Ga", 0.6665, 0.6666, 0.0532], ["Ga", 0.8339, 0.0009, 0.0523], ["Ga", 0.6682, 0.1684, 0.0531], ["Ga", 0.8328, 0.4981, 0.0526], ["Ga", 0.0014, 0.8343, 0.0531], ["Ga", 0.9998, 0.3335, 0.0522], ["N", 0.0, 0.5, 0.0664], ["N", 0.1667, 0.8333, 0.0664], ["N", 0.0, 0.0, 0.0664], ["N", 0.1667, 0.3333, 0.0664], ["N", 0.3333, 0.6667, 0.0664], ["N", 0.3333, 0.1667, 0.0664], ["N", 0.5, 0.5, 0.0664], ["N", 0.6667, 0.8333, 0.0664], ["N", 0.5, 0.0, 0.0664], ["N", 0.6667, 0.3333, 0.0664], ["N", 0.8333, 0.6667, 0.0664], ["N", 0.8333, 0.1667, 0.0664], ["Ga", 0.0, 0.5, 0.1065], ["Ga", 0.1667, 0.8333, 0.1065], ["Ga", 0.0, 0.0, 0.1065], ["Ga", 0.1667, 0.3333, 0.1065], ["Ga", 0.3333, 0.6667, 0.1065], ["Ga", 0.3333, 0.1667, 0.1065], ["Ga", 0.5, 0.5, 0.1065], ["Ga", 0.6667, 0.8333, 0.1065], ["Ga", 0.5, 0.0, 0.1065], ["Ga", 0.6667, 0.3333, 0.1065], ["Ga", 0.8333, 0.6667, 0.1065], ["Ga", 0.8333, 0.1667, 0.1065], ["N", 0.1667, 0.6667, 0.1196], ["N", 0.3333, 1.0, 0.1196], ["N", 0.1667, 0.1667, 0.1196], ["N", 0.3333, 0.5, 0.1196], ["N", 0.5, 0.8333, 0.1196], ["N", 0.5, 0.3333, 0.1196], ["N", 0.6667, 0.6667, 0.1196], ["N", 0.8333, 1.0, 0.1196], ["N", 0.6667, 0.1667, 0.1196], ["N", 0.8333, 0.5, 0.1196], ["N", 0.0, 0.8333, 0.1196], ["N", 1.0, 0.3333, 0.1196], ["Ga", 0.1667, 0.6667, 0.1597], ["Ga", 0.3333, 1.0, 0.1597], ["Ga", 0.1667, 0.1667, 0.1597], ["Ga", 0.3333, 0.5, 0.1597], ["Ga", 0.5, 0.8333, 0.1597], ["Ga", 0.5, 0.3333, 0.1597], ["Ga", 0.6667, 0.6667, 0.1597], ["Ga", 0.8333, 1.0, 0.1597], ["Ga", 0.6667, 0.1667, 0.1597], ["Ga", 0.8333, 0.5, 0.1597], ["Ga", 0.0, 0.8333, 0.1597], ["Ga", 1.0, 0.3333, 0.1597], ["N", 0.0, 0.5, 0.1728], ["N", 0.1667, 0.8333, 0.1728], ["N", 0.0, 0.0, 0.1728], ["N", 0.1667, 0.3333, 0.1728], ["N", 0.3333, 0.6667, 0.1728], ["N", 0.3333, 0.1667, 0.1728], ["N", 0.5, 0.5, 0.1728], ["N", 0.6667, 0.8333, 0.1728], ["N", 0.5, 0.0, 0.1728], ["N", 0.6667, 0.3333, 0.1728], ["N", 0.8333, 0.6667, 0.1728], ["N", 0.8333, 0.1667, 0.1728], ["Ga", 0.0, 0.5, 0.213], ["Ga", 0.1667, 0.8333, 0.213], ["Ga", 0.0, 0.0, 0.213], ["Ga", 0.1667, 0.3333, 0.213], ["Ga", 0.3333, 0.6667, 0.213], ["Ga", 0.3333, 0.1667, 0.213], ["Ga", 0.5, 0.5, 0.213], ["Ga", 0.6667, 0.8333, 0.213], ["Ga", 0.5, 0.0, 0.213], ["Ga", 0.6667, 0.3333, 0.213], ["Ga", 0.8333, 0.6667, 0.213], ["Ga", 0.8333, 0.1667, 0.213], ["N", 0.1667, 0.6667, 0.2261], ["N", 0.3333, 1.0, 0.2261], ["N", 0.1667, 0.1667, 0.2261], ["N", 0.3333, 0.5, 0.2261], ["N", 0.5, 0.8333, 0.2261], ["N", 0.5, 0.3333, 0.2261], ["N", 0.6667, 0.6667, 0.2261], ["N", 0.8333, 1.0, 0.2261], ["N", 0.6667, 0.1667, 0.2261], ["N", 0.8333, 0.5, 0.2261], ["N", 0.0, 0.8333, 0.2261], ["N", 1.0, 0.3333, 0.2261], ["H", 0.3333, 1.0, 0.247], ["H", 0.1667, 0.1667, 0.247], ["H", 0.3333, 0.5, 0.247], ["H", 0.5, 0.8333, 0.247], ["H", 0.6667, 0.6667, 0.247], ["H", 0.6667, 0.1667, 0.247], ["H", 0.8333, 0.5, 0.247], ["H", 0.0, 0.8333, 0.247], ["H", 1.0, 0.3333, 0.247], ["O", 0.3166, 0.1577, 0.9636], ["Sm", 0.0356, 0.3733, 0.6398], ["O", 0.5059, 0.7226, 0.8183], ["O", 0.8892, 0.0698, 0.8512], ["O", 0.8378, 0.6803, 0.6141], ["O", 0.8364, 0.0469, 0.9076], ["Sm", 0.4644, 0.0181, 0.8764], ["Sm", 0.4336, 0.1318, 0.6406], ["O", 0.5129, 0.9376, 0.6726], ["O", 0.6081, 0.9255, 0.8681], ["O", 0.3129, 0.6662, 0.6135], ["O", 0.7037, 0.6862, 0.8531], ["O", 0.7738, 0.9139, 0.6652], ["O", 0.8851, 0.1682, 0.612], ["O", 0.5621, 0.9816, 0.7826], ["Sm", 0.9929, 0.1584, 0.9401], ["O", 0.8293, 0.1845, 0.9609], ["Sm", 0.1925, 0.0798, 0.8791], ["O", 0.9611, 0.3826, 0.8942], ["Ba", 0.6975, 0.2748, 0.7877], ["O", 0.4828, 0.5, 0.9623], ["Ba", 0.5698, 0.4608, 0.7101], ["O", 0.5379, 0.3816, 0.8126], ["O", 0.6508, 0.1667, 0.9096], ["O", 0.2291, 0.2259, 0.7881], ["O", 0.1244, 0.3868, 0.8282], ["Sm", 0.8256, 0.3876, 0.9325], ["Ba", 0.0744, 0.5125, 0.7902], ["O", 0.7074, 0.0507, 0.721], ["O", 0.1612, 0.239, 0.9063], ["Sm", 0.7914, 0.4698, 0.6376], ["Sm", 0.659, 0.9563, 0.8215], ["Ba", 0.7555, 0.6683, 0.804], ["O", 0.5191, 0.9655, 0.9667], ["O", 0.4251, 0.2782, 0.6715], ["Sm", 0.1631, 0.3892, 0.8734], ["Sm", 0.3567, 0.4246, 0.8146], ["Ba", 0.0317, 0.046, 0.6286], ["O", 0.6603, 0.773, 0.7446], ["O", 0.2089, 0.1871, 0.8414], ["O", 0.2453, 0.9451, 0.6583], ["Sm", 0.4772, 0.7461, 0.7681], ["Sm", 0.6318, 0.9382, 0.9299], ["O", 0.1821, 0.3392, 0.6121], ["Sm", 0.2668, 0.5569, 0.7062], ["Sm", 0.6777, 0.7008, 0.6416], ["O", 0.3953, 0.4533, 0.8635], ["Ba", 0.6179, 0.4244, 0.8641], ["O", 0.9216, 0.58, 0.8207], ["O", 0.6177, 0.7426, 0.9065], ["O", 0.013, 0.5193, 0.9599], ["O", 0.3026, 0.3751, 0.7167], ["Sm", 0.8216, 0.0123, 0.7549], ["O", 0.2939, 0.156, 0.6125], ["O", 0.6734, 0.8144, 0.962], ["Ba", 0.4799, 0.0401, 0.7203], ["O", 0.0259, 0.0878, 0.7369], ["Sm", 0.8193, 0.8756, 0.8786], ["O", 0.085, 0.4546, 0.7355], ["O", 0.1823, 0.3443, 0.9613], ["Sm", 0.6147, 0.8366, 0.6993], ["Sm", 0.7992, 0.1818, 0.8753], ["O", 0.3932, 0.1742, 0.9027], ["O", 0.9251, 0.2301, 0.7802], ["O", 0.1608, 0.5643, 0.6688], ["O", 0.2637, 0.948, 0.8543], ["Sm", 0.1624, 0.3088, 0.752], ["O", 0.6387, 0.2942, 0.7384], ["Ba", 0.1744, 0.1081, 0.6954], ["O", 0.6259, 0.3019, 0.6128], ["O", 0.3153, 0.5234, 0.777], ["O", 0.5152, 0.5155, 0.6145], ["O", 0.4914, 0.987, 0.6153], ["O", 0.4753, 0.6194, 0.6745], ["Sm", 0.3092, 0.7815, 0.6492], ["O", 0.0112, 0.8769, 0.896], ["Sm", 0.0236, 0.1524, 0.8135], ["Sm", 0.672, 0.6321, 0.9386], ["O", 0.8466, 0.6709, 0.9655], ["O", 0.8116, 0.2855, 0.6585], ["O", 0.6328, 0.3126, 0.9609], ["O", 0.7326, 0.5691, 0.6701], ["O", 0.2662, 0.6125, 0.8852], ["Sm", 0.3424, 0.318, 0.9357], ["O", 0.1215, 0.2428, 0.663], ["O", 0.0047, 0.9867, 0.9615], ["O", 0.8043, 0.5626, 0.9114], ["O", 0.411, 0.8957, 0.9149], ["Sm", 0.4564, 0.0921, 0.942], ["O", 0.9817, 0.5045, 0.6126], ["O", 0.2071, 0.8453, 0.9616], ["O", 0.6342, 0.1611, 0.8424], ["Ba", 0.3446, 0.1041, 0.8103], ["Sm", 0.0215, 0.8149, 0.9404], ["Sm", 0.4836, 0.6839, 0.8665], ["O", 0.4001, 0.7681, 0.7265], ["Ba", 0.8515, 0.3188, 0.7104], ["O", 0.691, 0.8678, 0.6117], ["Sm", 0.6972, 0.0405, 0.6403], ["Ba", 0.2635, 0.6523, 0.9377], ["O", 0.8296, 0.9361, 0.7991], ["Sm", 0.3511, 0.404, 0.6468], ["Ba", 0.0372, 0.6615, 0.8664]]}, "definitions": "The barrier for holes is the channel's valence edge less the insulator's, and that for electrons is the insulator's conduction edge less the channel's. By our own rule, the glass's valence edge passes over one filled level for every 20 anions, which in oxides usually puts it 0.2 to 0.7 eV under the highest, and with nitrogen can put it further. Its conduction edge passes over up to as many empty levels that are spread over fewer than ten atoms.", "run_times": ["r²SCAN and HSE06 on the channel's crystal in our DFT code (4 atoms): 11 s on 16 vCPUs (Intel Xeon).", "melt, quench and vibrations of the glass with PET-MAD, 6 runs (94 atoms): 1,193 to 1,741 s each on 4 vCPUs (AMD EPYC, Intel Xeon).", "r²SCAN relaxation of the glass in our DFT code, 6 runs (94 atoms): 226 to 768 s each on 16 vCPUs (AMD EPYC, Intel Xeon).", "levels of the glass in our DFT code, once with HSE06 and twice with dielectric-dependent PBE0, 6 runs (94 atoms): 288 to 806 s each on 16 vCPUs (AMD EPYC, Intel Xeon).", "melt and quench of the insulator on the channel with PET-MAD, 10 runs (271 atoms): 1,012 to 1,721 s each on 16 vCPUs (AMD EPYC).", "r²SCAN relaxation of the stack in our DFT code, 10 runs (361 atoms): 541 to 1,032 s each on 16 vCPUs (AMD EPYC)."]}